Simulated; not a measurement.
{"formula": "Na3FeO4", "space_group": "P2/c", "property": "magnetic ordering temperature, exchange couplings and magnons", "method": {"name": "r²SCAN linear response, with a classical Monte Carlo", "program": "The DFT code and UppASD 6.0.2"}, "notes": ["The spins are turned slightly, with all the electrons free to relax, and the energy is mapped on E = −Σ J e·e over pairs of unit vectors, so a positive J favours parallel spins.", "The magnons are from linear spin-wave theory without anisotropy.", "The response leaves out the U with which the crystal was relaxed.", "The Curie–Weiss temperature is much rougher than an ordering temperature, and can have the wrong sign where couplings compete.", "A coupling's neighbours are the number of such pairs that an atom of its first site has, on average.", "With the same couplings, quantum spins S would have mean-field and Curie–Weiss temperatures (S + 1)/S times as large as these classical ones.", "An element's sites are numbered as they come in the structure.", "The remaining notes are on the crystal's structure and ground state.", "In our tests on oxides, the gap in r²SCAN with a U missed measured ones by 0.5 eV on average, and was about as often too wide as too narrow.", "r²SCAN+U can choose the wrong magnetic order, or give one to a crystal that really has none."], "caution": "The crystal's structure or ground state is in some doubt; see the notes after the results.", "values": {"neel_temperature_K": 38, "mean_field_temperature_K": 107, "curie_weiss_temperature_K": -154, "model_keeps_the_order": true, "magnon_bandwidth_meV": 16, "fastest_magnon_speed_km_per_s": 7.2, "slowest_magnon_speed_km_per_s": 2.3, "mean_spins_with_what_they_induce_μB": {"Fe": 2.98}, "chief_couplings": [{"pair": "Fe–Fe", "distance_Å": 3.05, "neighbours": 2, "spins": "opposed", "J_meV": -14.3}, {"pair": "Fe–Fe", "distance_Å": 5.19, "neighbours": 2, "spins": "parallel", "J_meV": -2.6}, {"pair": "Fe–Fe", "distance_Å": 5.42, "neighbours": 2, "spins": "opposed", "J_meV": -2.2}, {"pair": "Fe–Fe", "distance_Å": 5.65, "neighbours": 2, "spins": "opposed", "J_meV": -0.29}]}, "structure": {"cell": {"a": 5.653, "b": 6.368, "c": 5.187, "beta": 109.76}, "sites": [["Na", "2e", 0, 0.1168, 0.25], ["Na", "2e", 0, 0.6272, 0.25], ["Na", "2f", 0.5, 0.3817, 0.25], ["Fe", "2f", 0.5, 0.8735, 0.25], ["O", "4g", 0.284, 0.321, 0.5506], ["O", "4g", 0.3124, 0.097, 0.9915]], "relaxed_in": "r²SCAN+U (U = 2.5 eV on Fe)", "starting_structure": "a calculated one from the Materials Project"}, "ground_state": {"method": "r²SCAN+U", "program": "dft", "energy_above_hull_meV_per_atom": 21, "magnetic_order": "antiferromagnetic"}, "notes_on_the_results": {"notes": ["In this calculation it is an insulator. The moment on O1 (0.18 μB) counts as induced, and not as a spin. Induced moments are by Hirshfeld's partitioning.", "All of one atom's couplings add up to: Fe +27.8 meV. In such a sum each counts as positive where it favours this order. The model fades them out between 7 and 14 Å, and each sum is of the faded ones, though the chief couplings are given whole. In the model, parallel spins lie 34 meV per spin above this order, with the structure held.", "In the model this order is stable against every small turn, so no spiral, canting or other order lies lower.", "The response is on a k-mesh of 60 points, with a smearing of 0.05 eV.", "For Cr, Mn, Fe and Ni, r²SCAN's couplings are usually too strong (judging by Alaei et al., arXiv:2504.15764). Classical spins order too low, which partly hides that in the temperature.", "The remaining notes are on the crystal's structure and ground state.", "Another structure of this formula, one from the Materials Project in space group C2/m, lies 9 meV per atom below the crystal."]}, "run_times": {"this_property": ["r²SCAN single point (32 atoms, 48 k-points, spin-polarised, light settings): 10 s on 16 vCPUs (Intel Xeon).", "r²SCAN single point with exchange couplings (32 atoms, 60 k-points, spin-polarised): 5.6 min on 16 vCPUs (Intel Xeon).", "UppASD, classical Heisenberg Monte Carlo temperature scan with the model's ground state and spin waves (4 spins and 272 couplings per cell, supercells of some thousands of spins): 4.0 min on 2 vCPUs (AMD EPYC).", "Together these used 1.7 vCPU-hours."]}}